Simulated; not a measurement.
{"formula": "Sc3RuC4", "space_group": "C2/m", "property": "Mössbauer parameters", "of": {"nucleus": "99Ru"}, "method": {"name": "r²SCAN", "program": "dft", "known_error": "In our tests its isomer shifts missed 11 measured ones by 0.06 mm/s on average, of a range of 1.9."}, "notes": ["The parameters are for atoms at rest. Velocities are for the γ ray of 89.4 keV. The coupling is eQVzz, for the excited level's tabulated quadrupole moment Q of +231 mb (Stone, IAEA, INDC(NDS)-0833, 2021).", "The isomer shift is against Ru metal, from the density at the nucleus by a straight line that is fitted to the measured shifts of 11 sites. Four of those are complex ions, which we calculated in salts of our own choice. We haven't compared this nucleus's calculated couplings with measured ones."], "structure": {"cell": {"a": 12.803, "b": 4.471, "c": 6.678, "beta": 105.13}, "sites": [["Sc", "2a", 0, 0, 0], ["Sc", "2c", 0, 0, 0.5], ["Sc", "4i", 0.3094, 0, 0.4045], ["Sc", "4i", 0.3113, 0, 0.9061], ["Ru", "4i", 0.4997, 0, 0.2641], ["C", "8j", 0.1285, 0.1596, 0.315], ["C", "8j", 0.1294, 0.1592, 0.8138]], "relaxed_in": "r²SCAN", "starting_structure": "a measured one from the Crystallography Open Database"}, "values": {"sites": {"Ru": {"isomer_shift_mm_per_s": -0.23, "quadrupole_coupling_mm_per_s": 1.08, "Vzz_1e21_V_per_m2": 13.9, "asymmetry": 0.11, "Vzz_axis": "along c"}}}, "ground_state": {"method": "r²SCAN", "program": "dft", "energy_above_hull_meV_per_atom": 0, "magnetic_order": "none"}, "notes_on_the_results": {"notes": ["By Löwdin's projections, Ru's d orbitals hold 7.18 electrons, and dxy + dx²−y² − (dxz + dyz)/2 − dz² is −0.11, with z along the axis of Vzz. These counts move charge from anions to cations, so they compare only between sites with like neighbours, and to about 0.03 electron. A positive imbalance makes Vzz more positive, but uneven p orbitals, which aren't counted, often outweigh it."]}, "run_times": {"this_property": ["r²SCAN single point with electric field gradients, 2 runs (16 atoms): 11 s (576 k-points) and 16 s (1,024 k-points) on 16 vCPUs (AMD EPYC).", "r²SCAN single point (16 atoms, 576 k-points): 13 s on 16 vCPUs (AMD EPYC).", "Together these used 11 vCPU-minutes."]}}